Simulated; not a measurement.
{"formula": "Ca2Pb", "space_group": "Pnma", "property": "doping limits", "method": {"name": "r²SCAN supercells of the charged native defects, at one k-point, corrected for their size, and set against HSE06's band edges", "program": "VASP 6.6.1, with our DFT code for the band edges and the permittivity, and pydefect 0.10.1 for the correction", "known_error": "Where two crystals' limits differed by 0.75 eV or more, the one with the lower value had reached the higher measured carrier density in 26 of 26 p-type pairs, mostly against three oxides, and 36 of 47 n-type ones, and in wide gaps the limits can be too hopeful by 0.7 eV or more."}, "notes": ["A limit is the Fermi level at which the first of these native defects costs nothing, and says nothing of whether a dopant dissolves or is shallow.", "The remaining notes are on the crystal's structure and ground state.", "The ground state's two gaps alone don't show whether spin–orbit coupling has inverted the bands.", "Without spin–orbit coupling, the gap in r²SCAN of a compound of Pb, Bi or Po can be far wider than the real one, as it is in PbTe and Bi₂Te₃.", "With spin–orbit coupling a gap in r²SCAN is usually too narrow, unless the bands are inverted, so it needn't be nearer the real one than the gap without."], "values": {"host_band_gap_eV": 0.36, "p_type_limit_above_valence_band_eV": -1.17, "n_type_limit_below_conduction_band_eV": -0.56, "growth_for_these_limits": "the best for each doping"}, "structure": {"cell": {"a": 7.991, "b": 5.111, "c": 9.581}, "sites": [["Ca", "4c", 0.021, 0.25, 0.184], ["Ca", "4c", 0.1575, 0.25, 0.5717], ["Pb", "4c", 0.2507, 0.25, 0.8928]], "relaxed_in": "r²SCAN", "starting_structure": "a calculated one from the Materials Project"}, "ground_state": {"method": "r²SCAN", "program": "our DFT code", "energy_above_hull_meV_per_atom": 0, "magnetic_order": "none"}, "notes_on_the_results": {"notes": ["The limits are from vacancies of Ca and Pb; interstitial Ca and Pb; the antisites Ca on Pb and Pb on Ca. Net charges are in brackets, with any spin. The elements' usual charges are no guide here, so each is taken with its electrons paired at growing charges of both signs, up to one that is too great for it, and beyond 4 only as far as its ions' full charges lead. One that involves only Ca keeps its usual charge, though. Unpaired electrons are tried where one of those states has a level for them. A listed state needn't be the defect's stable one anywhere in the gap, and at a high charge may include carriers that the host traps beside it. A defect that rebuilds its bonds in a way that wasn't calculated may cost less, which would make a limit too hopeful. The supercell has 48 atoms, and its images lie 12.5 Å apart. There, at one mean-value k-point, away from Γ, VASP relaxed 56 defect structures with PBEsol, and then, with r²SCAN, each defect's best at each charge that it held. A relaxation stops, often at its first step in the second functional, once it is predicted to gain under 4 meV more in the first or 8 meV in the second, and that gain is counted. One that runs out of steps may have up to 50 meV left. The size correction (after Kumagai and Oba) uses a static permittivity of 23 to 28 by axis, from our DFT code's perturbation theory with r²SCAN. That functional gives this crystal a direct gap of only 0.31 eV, so the permittivity is a rough one, from a coarse k-mesh that avoids the points of high symmetry.", "Aligned by the mean electrostatic potential, HSE06's valence-band top lies 0.02 eV below r²SCAN's, and its conduction-band bottom 0.03 eV above r²SCAN's, whose gap is 0.32 eV with the supercell's settings. These values leave out spin–orbit coupling, which narrows the ground state's gap by 0.12 eV. The chemical potentials are bounded by the crystal's competing phases, calculated in our DFT code with r²SCAN at 0 K. Any lower form of its own formula is ignored.", "p-type limit: −1.17 eV, counted from the valence-band top into the gap, and so inside the band. Only with the Fermi level there would the Pb vacancy (2+) and interstitial Pb (2+) cost nothing. This is in the growth that favours p-type doping most, with chemical potentials, counted from the elements at 0 K, of −0.82 eV for Ca and −0.51 eV for Pb.", "In that growth, with the Fermi level at the valence-band top, the formation energies, in the order in which the donors would pin it, are 2.34 eV for the Pb vacancy (2+), 2.34 eV for interstitial Pb (2+), 5.00 eV for Ca on Pb (4+), 2.73 eV for interstitial Ca (2+), 4.31 eV for Ca on Pb (3+, spin 1/2), 3.98 eV for Ca on Pb (2+, spin 1), 2.10 eV for interstitial Pb (+, spin 1/2), 2.23 eV for the Pb vacancy (+, spin 1/2) and 4.09 eV for Ca on Pb (+, spin 1/2). Where a defect costs more at a greater charge, by these energies it never takes that charge with the Fermi level in the gap. Around the Pb vacancy (2+), its 9 nearest Ca (at first 3.16 to 3.72 Å away) move by up to 0.2 Å outwards and 0.2 Å inwards.", "n-type limit: −0.56 eV, counted from the conduction-band bottom into the gap, and so inside the band. Only with the Fermi level there would the Ca vacancy (2−) cost nothing. This is in the growth that favours n-type doping most, with chemical potentials, counted from the elements at 0 K, of 0.00 eV for Ca and −2.15 eV for Pb, in equilibrium with elemental Ca.", "In that growth, with the Fermi level at the conduction-band bottom, the formation energies, in the order in which the acceptors would pin it, are 1.12 eV for the Ca vacancy (2−), 1.71 eV for the Pb vacancy (2−), 4.10 eV for Pb on Ca (4−), 3.63 eV for Pb on Ca (3−, spin 1/2), 3.12 eV for interstitial Pb (2−), 3.26 eV for Pb on Ca (2−), 3.15 eV for Pb on Ca (−, spin 1/2) and 3.31 eV for interstitial Pb (−, spin 1/2). Where a defect costs more at a greater charge, by these energies it never takes that charge with the Fermi level in the gap. Around the Ca vacancy (2−), its 5 nearest Pb (at first 3.34 to 3.72 Å away) move about 0.2 Å outwards, and its 6 nearest Ca (at first 3.75 to 3.87 Å away) move by up to 0.1 Å outwards and 0.4 Å inwards.", "The Pb vacancy (4+), the Pb vacancy (3+), interstitial Pb (4+), interstitial Pb (3+), Pb on Ca (2+) and Pb on Ca (+) are left out, since each doesn't hold that charge here, and takes electrons from the valence band or from distant atoms. The Pb vacancy (4−), the Pb vacancy (−), the Pb vacancy (3−), interstitial Pb (4−), interstitial Pb (3−), Ca on Pb (2−) and Ca on Pb (−) are left out, since each doesn't hold that charge here, and gives electrons to the conduction band or to distant atoms. A hole or an electron in a wide orbital that is made of a band's own states is taken to move with that band's edge from r²SCAN to HSE06. The formation energies above include that change, which is 0.03 eV for interstitial Pb (2+), 0.02 eV for interstitial Pb (+, spin 1/2), 0.12 eV for the Pb vacancy (2−), 0.02 eV for interstitial Pb (−, spin 1/2), 0.06 eV for Pb on Ca (4−) and 0.03 eV for Pb on Ca (3−, spin 1/2). Far inside a band, a charge state that wasn't calculated can form first. So may one that the defect doesn't hold at the band's edge. Such a limit can therefore be too hopeful, by up to about 1 eV."]}, "run_times": {"this_property": ["Our DFT code, r²SCAN single point (12 atoms, 24 k-points): 11 s on 4 vCPUs (AMD EPYC).", "Our DFT code, HSE06 single point with band energies (12 atoms, 54 k-points, bands at 3 k-points): 3.8 min on 16 vCPUs (AMD EPYC).", "Our DFT code, r²SCAN single point with band energies (12 atoms, 54 k-points, bands at 4 k-points): 16 s on 4 vCPUs (AMD EPYC).", "Our DFT code, r²SCAN DFPT permittivity and Born charges with their ground state (12 atoms, 45 k-points): 4.2 min on 16 vCPUs (AMD EPYC).", "Our DFT code, r²SCAN DFPT Γ-point phonons with their ground state (12 atoms, 45 k-points): 14 min on 16 vCPUs (AMD EPYC).", "pydefect, finite-size charge corrections, 74 runs: 2 to 3 s each on 4 vCPUs, summing to 2.6 min.", "Its runs, timed or not, include those on the perfect crystal, and any on an element, but not those behind its hull of competing phases."]}}